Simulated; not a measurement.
{"formula": "Bi4Ti3O12", "space_group": "Aea2", "property": "Raman spectrum", "method": {"name": "harmonic modes at Γ, from force constants, Born charges and Raman tensors by perturbation theory in r²SCAN, with Placzek's formula for a powder's areas at 532 nm and 300 K, off resonance", "program": "The DFT code, with our own scripts for the modes, their symmetries and their areas", "known_error": "In our tests on 40 insulators, half of 110 measured Raman lines were met within 1.4%, and nine in ten within 7%; none of those crystals had an imaginary mode at Γ."}, "notes": ["Strongest means of largest area. Widths aren't calculated, and a narrow line may stand taller.", "A mode whose frequency is imaginary or zero has no Raman strength.", "Only a few kinds of bond are examined in naming a mode's motion, so it may also stretch others.", "Polar modes are given at their transverse frequencies, with only the Raman area that is scattered within about 15 cm⁻¹ of those. Their longitudinal and oblique waves scatter at other frequencies, and are left out of the lines, the total and the shares.", "A negative frequency is an imaginary one.", "The vibrations are calculated without spin–orbit coupling, which can shift them with such heavy atoms.", "The remaining notes are on the crystal's structure and ground state.", "With spin–orbit coupling a gap in r²SCAN is usually too narrow, so it needn't be nearer the real one than the gap without."], "caution": "Some of these results are doubtful; see the notes after them.", "values": {"lines_allowed_by_symmetry": 111, "strongest_line_cm-1": null, "strongest_line_percent_of_area": null, "strongest_line_efficiency_1e-9_per_cm_per_sr": null, "total_efficiency_1e-9_per_cm_per_sr": null, "lines": [{"frequency_cm-1": -54, "symmetry": "B2", "area_percent_of_strongest": null, "kinetic_energy_and_motion": "O 96%"}, {"frequency_cm-1": 34, "symmetry": "B1", "area_percent_of_strongest": null, "kinetic_energy_and_motion": "Bi 88%"}, {"frequency_cm-1": 36, "symmetry": "A1", "area_percent_of_strongest": null, "kinetic_energy_and_motion": "Bi 87%"}, {"frequency_cm-1": 48, "symmetry": "B2", "area_percent_of_strongest": null, "kinetic_energy_and_motion": "Bi 69%, O 24%"}, {"frequency_cm-1": 49, "symmetry": "A2", "area_percent_of_strongest": null, "kinetic_energy_and_motion": "Bi 92%"}, {"frequency_cm-1": 51, "symmetry": "A2", "area_percent_of_strongest": null, "kinetic_energy_and_motion": "Bi 90%"}, {"frequency_cm-1": 58, "symmetry": "B2", "area_percent_of_strongest": null, "kinetic_energy_and_motion": "Bi 77%"}, {"frequency_cm-1": 67, "symmetry": "B2", "area_percent_of_strongest": null, "kinetic_energy_and_motion": "Bi 95%"}, {"frequency_cm-1": 71, "symmetry": "B1", "area_percent_of_strongest": null, "kinetic_energy_and_motion": "Bi 95%"}, {"frequency_cm-1": 72, "symmetry": "A2", "area_percent_of_strongest": null, "kinetic_energy_and_motion": "Bi 97%"}, {"frequency_cm-1": 72, "symmetry": "A1", "area_percent_of_strongest": null, "kinetic_energy_and_motion": "Bi 81%"}, {"frequency_cm-1": 72, "symmetry": "B2", "area_percent_of_strongest": null, "kinetic_energy_and_motion": "Bi 94%"}, {"frequency_cm-1": 74, "symmetry": "B1", "area_percent_of_strongest": null, "kinetic_energy_and_motion": "Bi 86%"}, {"frequency_cm-1": 79, "symmetry": "A2", "area_percent_of_strongest": null, "kinetic_energy_and_motion": "Bi 99%"}, {"frequency_cm-1": 83, "symmetry": "A1", "area_percent_of_strongest": null, "kinetic_energy_and_motion": "Bi 93%"}, {"frequency_cm-1": 91, "symmetry": "A1", "area_percent_of_strongest": null, "kinetic_energy_and_motion": "Bi 80%"}, {"frequency_cm-1": 96, "symmetry": "B1", "area_percent_of_strongest": null, "kinetic_energy_and_motion": "Bi 65%, O 26%"}, {"frequency_cm-1": 102, "symmetry": "B1", "area_percent_of_strongest": null, "kinetic_energy_and_motion": "Bi 49%, O 39%"}, {"frequency_cm-1": 105, "symmetry": "A2", "area_percent_of_strongest": null, "kinetic_energy_and_motion": "Bi 94%"}, {"frequency_cm-1": 111, "symmetry": "A2", "area_percent_of_strongest": null, "kinetic_energy_and_motion": "Bi 91%"}, {"frequency_cm-1": 126, "symmetry": "A2", "area_percent_of_strongest": null, "kinetic_energy_and_motion": "O 49%, Ti 36%, Bi 15%"}, {"frequency_cm-1": 131, "symmetry": "A1", "area_percent_of_strongest": null, "kinetic_energy_and_motion": "O 51%, Bi 29%, Ti 21%"}, {"frequency_cm-1": 134, "symmetry": "B1", "area_percent_of_strongest": null, "kinetic_energy_and_motion": "O 49%, Ti 35%, Bi 15%"}, {"frequency_cm-1": 134, "symmetry": "B2", "area_percent_of_strongest": null, "kinetic_energy_and_motion": "O 45%, Bi 35%, Ti 19%"}, {"frequency_cm-1": 142, "symmetry": "A1", "area_percent_of_strongest": null, "kinetic_energy_and_motion": "Bi 73%, O 23%"}, {"frequency_cm-1": 144, "symmetry": "B2", "area_percent_of_strongest": null, "kinetic_energy_and_motion": "Bi 51%, O 28%, Ti 21%"}, {"frequency_cm-1": 148, "symmetry": "A1", "area_percent_of_strongest": null, "kinetic_energy_and_motion": "O 56%, Ti 38%"}, {"frequency_cm-1": 151, "symmetry": "B1", "area_percent_of_strongest": null, "kinetic_energy_and_motion": "Bi 76%, O 19%"}, {"frequency_cm-1": 163, "symmetry": "B2", "area_percent_of_strongest": null, "kinetic_energy_and_motion": "O 45%, Bi 43%"}, {"frequency_cm-1": 175, "symmetry": "A1", "area_percent_of_strongest": null, "kinetic_energy_and_motion": "O 84%"}, {"frequency_cm-1": 175, "symmetry": "B2", "area_percent_of_strongest": null, "kinetic_energy_and_motion": "O 88%"}, {"frequency_cm-1": 180, "symmetry": "B2", "area_percent_of_strongest": null, "kinetic_energy_and_motion": "O 46%, Ti 30%, Bi 25%"}, {"frequency_cm-1": 187, "symmetry": "A1", "area_percent_of_strongest": null, "kinetic_energy_and_motion": "O 67%, Bi 17%, Ti 16%"}, {"frequency_cm-1": 187, "symmetry": "B1", "area_percent_of_strongest": null, "kinetic_energy_and_motion": "O 68%, Bi 19%"}, {"frequency_cm-1": 194, "symmetry": "A2", "area_percent_of_strongest": null, "kinetic_energy_and_motion": "O 88%"}, {"frequency_cm-1": 202, "symmetry": "B1", "area_percent_of_strongest": null, "kinetic_energy_and_motion": "O 76%"}, {"frequency_cm-1": 202, "symmetry": "A1", "area_percent_of_strongest": null, "kinetic_energy_and_motion": "O 61%, Ti 23%, Bi 16%"}, {"frequency_cm-1": 208, "symmetry": "A2", "area_percent_of_strongest": null, "kinetic_energy_and_motion": "O 73%, Ti 26%"}, {"frequency_cm-1": 214, "symmetry": "A1", "area_percent_of_strongest": null, "kinetic_energy_and_motion": "O 75%, Bi 17%"}, {"frequency_cm-1": 218, "symmetry": "B2", "area_percent_of_strongest": null, "kinetic_energy_and_motion": "O 65%, Ti 31%"}, {"frequency_cm-1": 224, "symmetry": "A2", "area_percent_of_strongest": null, "kinetic_energy_and_motion": "O 80%, Ti 19%"}, {"frequency_cm-1": 226, "symmetry": "B1", "area_percent_of_strongest": null, "kinetic_energy_and_motion": "Ti 59%, O 40%"}, {"frequency_cm-1": 229, "symmetry": "B1", "area_percent_of_strongest": null, "kinetic_energy_and_motion": "O 76%, Ti 21%"}, {"frequency_cm-1": 232, "symmetry": "A1", "area_percent_of_strongest": null, "kinetic_energy_and_motion": "O 86%"}, {"frequency_cm-1": 239, "symmetry": "B2", "area_percent_of_strongest": null, "kinetic_energy_and_motion": "O 79%, Ti 20%"}, {"frequency_cm-1": 243, "symmetry": "B1", "area_percent_of_strongest": null, "kinetic_energy_and_motion": "O 52%, Ti 45%"}, {"frequency_cm-1": 252, "symmetry": "B1", "area_percent_of_strongest": null, "kinetic_energy_and_motion": "Ti 57%, O 41%"}, {"frequency_cm-1": 253, "symmetry": "A1", "area_percent_of_strongest": null, "kinetic_energy_and_motion": "O 67%, Ti 26%"}, {"frequency_cm-1": 254, "symmetry": "A2", "area_percent_of_strongest": null, "kinetic_energy_and_motion": "O 61%, Ti 36%"}, {"frequency_cm-1": 266, "symmetry": "A2", "area_percent_of_strongest": null, "kinetic_energy_and_motion": "O 62%, Ti 38%"}, {"frequency_cm-1": 269, "symmetry": "B2", "area_percent_of_strongest": null, "kinetic_energy_and_motion": "O 88%"}, {"frequency_cm-1": 272, "symmetry": "B1", "area_percent_of_strongest": null, "kinetic_energy_and_motion": "O 82%, Ti 16%"}, {"frequency_cm-1": 273, "symmetry": "B2", "area_percent_of_strongest": null, "kinetic_energy_and_motion": "O 70%, Ti 29%"}, {"frequency_cm-1": 278, "symmetry": "A1", "area_percent_of_strongest": null, "kinetic_energy_and_motion": "O 63%, Ti 36%; stretches Ti–O"}, {"frequency_cm-1": 290, "symmetry": "B1", "area_percent_of_strongest": null, "kinetic_energy_and_motion": "O 83%, Ti 16%"}, {"frequency_cm-1": 297, "symmetry": "A2", "area_percent_of_strongest": null, "kinetic_energy_and_motion": "O 97%"}, {"frequency_cm-1": 298, "symmetry": "B2", "area_percent_of_strongest": null, "kinetic_energy_and_motion": "O 68%, Ti 28%"}, {"frequency_cm-1": 303, "symmetry": "A1", "area_percent_of_strongest": null, "kinetic_energy_and_motion": "O 69%, Ti 31%"}, {"frequency_cm-1": 310, "symmetry": "B1", "area_percent_of_strongest": null, "kinetic_energy_and_motion": "O 65%, Ti 33%"}, {"frequency_cm-1": 314, "symmetry": "A1", "area_percent_of_strongest": null, "kinetic_energy_and_motion": "O 61%, Ti 37%"}, {"frequency_cm-1": 320, "symmetry": "A2", "area_percent_of_strongest": null, "kinetic_energy_and_motion": "O 88%"}, {"frequency_cm-1": 325, "symmetry": "A2", "area_percent_of_strongest": null, "kinetic_energy_and_motion": "O 89%"}, {"frequency_cm-1": 325, "symmetry": "B2", "area_percent_of_strongest": null, "kinetic_energy_and_motion": "O 54%, Ti 45%; stretches Ti–O"}, {"frequency_cm-1": 328, "symmetry": "B1", "area_percent_of_strongest": null, "kinetic_energy_and_motion": "O 74%, Ti 26%"}, {"frequency_cm-1": 337, "symmetry": "A1", "area_percent_of_strongest": null, "kinetic_energy_and_motion": "O 93%"}, {"frequency_cm-1": 358, "symmetry": "B1", "area_percent_of_strongest": null, "kinetic_energy_and_motion": "O 94%"}, {"frequency_cm-1": 361, "symmetry": "A2", "area_percent_of_strongest": null, "kinetic_energy_and_motion": "O 55%, Ti 44%"}, {"frequency_cm-1": 363, "symmetry": "B2", "area_percent_of_strongest": null, "kinetic_energy_and_motion": "O 60%, Ti 38%"}, {"frequency_cm-1": 367, "symmetry": "A1", "area_percent_of_strongest": null, "kinetic_energy_and_motion": "O 92%"}, {"frequency_cm-1": 369, "symmetry": "A2", "area_percent_of_strongest": null, "kinetic_energy_and_motion": "O 90%"}, {"frequency_cm-1": 370, "symmetry": "B2", "area_percent_of_strongest": null, "kinetic_energy_and_motion": "O 58%, Ti 41%"}, {"frequency_cm-1": 377, "symmetry": "A1", "area_percent_of_strongest": null, "kinetic_energy_and_motion": "O 94%"}, {"frequency_cm-1": 382, "symmetry": "B2", "area_percent_of_strongest": null, "kinetic_energy_and_motion": "O 84%, Ti 15%"}, {"frequency_cm-1": 388, "symmetry": "A2", "area_percent_of_strongest": null, "kinetic_energy_and_motion": "O 84%"}, {"frequency_cm-1": 388, "symmetry": "A1", "area_percent_of_strongest": null, "kinetic_energy_and_motion": "O 91%"}, {"frequency_cm-1": 395, "symmetry": "B2", "area_percent_of_strongest": null, "kinetic_energy_and_motion": "O 93%"}, {"frequency_cm-1": 398, "symmetry": "B1", "area_percent_of_strongest": null, "kinetic_energy_and_motion": "Ti 61%, O 36%"}, {"frequency_cm-1": 399, "symmetry": "A1", "area_percent_of_strongest": null, "kinetic_energy_and_motion": "O 95%"}, {"frequency_cm-1": 407, "symmetry": "A2", "area_percent_of_strongest": null, "kinetic_energy_and_motion": "O 84%, Ti 16%"}, {"frequency_cm-1": 410, "symmetry": "A2", "area_percent_of_strongest": null, "kinetic_energy_and_motion": "Ti 50%, O 49%"}, {"frequency_cm-1": 411, "symmetry": "B1", "area_percent_of_strongest": null, "kinetic_energy_and_motion": "O 98%"}, {"frequency_cm-1": 437, "symmetry": "B1", "area_percent_of_strongest": null, "kinetic_energy_and_motion": "O 83%, Ti 17%; stretches Ti–O"}, {"frequency_cm-1": 438, "symmetry": "B2", "area_percent_of_strongest": null, "kinetic_energy_and_motion": "O 90%"}, {"frequency_cm-1": 444, "symmetry": "B1", "area_percent_of_strongest": null, "kinetic_energy_and_motion": "O 95%"}, {"frequency_cm-1": 456, "symmetry": "B2", "area_percent_of_strongest": null, "kinetic_energy_and_motion": "O 90%"}, {"frequency_cm-1": 456, "symmetry": "A1", "area_percent_of_strongest": null, "kinetic_energy_and_motion": "O 85%; stretches Ti–O"}, {"frequency_cm-1": 462, "symmetry": "A2", "area_percent_of_strongest": null, "kinetic_energy_and_motion": "O 100%"}, {"frequency_cm-1": 481, "symmetry": "B1", "area_percent_of_strongest": null, "kinetic_energy_and_motion": "O 98%"}, {"frequency_cm-1": 483, "symmetry": "A2", "area_percent_of_strongest": null, "kinetic_energy_and_motion": "O 85%"}, {"frequency_cm-1": 484, "symmetry": "B2", "area_percent_of_strongest": null, "kinetic_energy_and_motion": "O 89%; stretches Ti–O"}, {"frequency_cm-1": 489, "symmetry": "A2", "area_percent_of_strongest": null, "kinetic_energy_and_motion": "O 88%; stretches Ti–O"}, {"frequency_cm-1": 508, "symmetry": "B1", "area_percent_of_strongest": null, "kinetic_energy_and_motion": "O 99%; stretches Ti–O"}, {"frequency_cm-1": 512, "symmetry": "A1", "area_percent_of_strongest": null, "kinetic_energy_and_motion": "O 75%, Ti 24%; stretches Ti–O"}, {"frequency_cm-1": 513, "symmetry": "A2", "area_percent_of_strongest": null, "kinetic_energy_and_motion": "O 94%; stretches Ti–O"}, {"frequency_cm-1": 516, "symmetry": "B2", "area_percent_of_strongest": null, "kinetic_energy_and_motion": "O 75%, Ti 24%; stretches Ti–O"}, {"frequency_cm-1": 528, "symmetry": "B1", "area_percent_of_strongest": null, "kinetic_energy_and_motion": "O 96%"}, {"frequency_cm-1": 549, "symmetry": "A1", "area_percent_of_strongest": null, "kinetic_energy_and_motion": "O 96%; stretches Ti–O"}, {"frequency_cm-1": 552, "symmetry": "B2", "area_percent_of_strongest": null, "kinetic_energy_and_motion": "O 94%; stretches Ti–O"}, {"frequency_cm-1": 553, "symmetry": "A2", "area_percent_of_strongest": null, "kinetic_energy_and_motion": "O 96%"}, {"frequency_cm-1": 558, "symmetry": "B1", "area_percent_of_strongest": null, "kinetic_energy_and_motion": "O 97%; stretches Ti–O"}, {"frequency_cm-1": 566, "symmetry": "A1", "area_percent_of_strongest": null, "kinetic_energy_and_motion": "O 93%; stretches Ti–O"}, {"frequency_cm-1": 587, "symmetry": "B2", "area_percent_of_strongest": null, "kinetic_energy_and_motion": "O 88%"}, {"frequency_cm-1": 609, "symmetry": "A1", "area_percent_of_strongest": null, "kinetic_energy_and_motion": "O 97%; stretches Ti–O"}, {"frequency_cm-1": 654, "symmetry": "B2", "area_percent_of_strongest": null, "kinetic_energy_and_motion": "O 71%, Ti 28%; stretches Ti–O"}, {"frequency_cm-1": 666, "symmetry": "B1", "area_percent_of_strongest": null, "kinetic_energy_and_motion": "O 78%, Ti 22%; stretches Ti–O"}, {"frequency_cm-1": 667, "symmetry": "A2", "area_percent_of_strongest": null, "kinetic_energy_and_motion": "O 78%, Ti 22%; stretches Ti–O"}, {"frequency_cm-1": 780, "symmetry": "A2", "area_percent_of_strongest": null, "kinetic_energy_and_motion": "O 94%; stretches Ti–O"}, {"frequency_cm-1": 781, "symmetry": "B1", "area_percent_of_strongest": null, "kinetic_energy_and_motion": "O 94%; stretches Ti–O"}, {"frequency_cm-1": 796, "symmetry": "B2", "area_percent_of_strongest": null, "kinetic_energy_and_motion": "O 77%, Ti 23%; stretches Ti–O"}, {"frequency_cm-1": 830, "symmetry": "A2", "area_percent_of_strongest": null, "kinetic_energy_and_motion": "O 96%; stretches Ti–O"}, {"frequency_cm-1": 847, "symmetry": "A1", "area_percent_of_strongest": null, "kinetic_energy_and_motion": "O 75%, Ti 25%; stretches Ti–O"}], "optical_modes_by_where_symmetry_allows_them": {"Raman": "28A2", "Raman and infrared": "27A1 + 28B1 + 28B2"}, "mean_electronic_permittivity": 6.23}, "structure": {"cell": {"a": 5.425, "b": 33.003, "c": 5.478}, "sites": [["Bi", "8b", 0.0006, 0.0662, 0], ["Bi", "8b", 0.023, 0.2114, 0.0219], ["Ti", "4a", 0, 0, 0.4551], ["Ti", "8b", 0.002, 0.3723, 0.9498], ["O", "8b", 0.0578, 0.1801, 0.4408], ["O", "8b", 0.0701, 0.4416, 0.9042], ["O", "8b", 0.2059, 0.3766, 0.6389], ["O", "8b", 0.2272, 0.11, 0.7009], ["O", "8b", 0.2387, 0.2501, 0.7443], ["O", "8b", 0.2454, 0.0092, 0.1687]], "relaxed_in": "r²SCAN", "starting_structure": "a calculated one from the Materials Project"}, "ground_state": {"method": "r²SCAN", "program": "dft", "energy_above_hull_meV_per_atom": 0, "magnetic_order": "none"}, "notes_on_the_results": {"notes": ["Its lines under 50 cm⁻¹ aren't counted among the strongest, in the shares or in the efficiencies. They lie close to the laser's own line, and their areas go nearly as the inverse square of an unsure frequency. As calculated, and in percent of the strongest line above 50 cm⁻¹, those areas are 30 at 34, 22 at 36, 9 at 48 and under 1 at 49 cm⁻¹.", "By the unsettled areas, the line of largest area above 50 cm⁻¹, at 224 cm⁻¹ and of symmetry A2, has an efficiency of 404 × 10⁻⁹ per cm and steradian, and 9% of the area of all the transverse lines above 50 cm⁻¹. Together, they have 4734 × 10⁻⁹ per cm and steradian.", "The line at 847 cm⁻¹ is 73% as strong as the strongest, so the calculation's error could make them change places.", "No strongest line or area counts as a value, since the structure is unstable as calculated.", "In the vibration at 224 cm⁻¹, with the largest move of an atom taken as 0.1 Å, the first-order changes of length include −0.06 to +0.06 Å for Ti–O (1.76 to 2.10 Å long, and changing most at 1.94) and −0.07 to +0.07 Å for Bi–O (2.19 to 2.54 Å long, and changing most at 2.48).", "For the three strongest lines above 50 cm⁻¹ by the unsettled areas, the sites with at least 15% of the kinetic energy are: O6 (39%), O2 (23%) and Ti2 (19%) in the A2 line at 224 cm⁻¹; O1 (73%) and Ti2 (25%) in the A1 line at 847 cm⁻¹; O4 (45%) and Ti2 (32%) in the A1 line at 278 cm⁻¹. An element's sites are numbered in the structure's order.", "With a least direct gap of only 2.99 eV in r²SCAN, the Raman strengths are rough, and in our test a gap of 1.2 eV gave ZnO the wrong strongest line. They grow fast as a gap narrows, so any error in the gap shows in them, and a laser of 2.33 eV that is near the real gap, or above it, gives other strengths, by resonance.", "An imaginary frequency means that in r²SCAN the crystal would distort along that vibration. Moving the atoms along the vibration at 54i cm⁻¹ would lower the space group to Pc.", "Its harmonic spectrum, by frozen waves, has a mode of 54i cm⁻¹ at Γ, so the crystal may distort at 0 K, and all of this is for the undistorted structure.", "The remaining notes are on the crystal's structure and ground state.", "The ground state's band edges weren't searched for again with spin–orbit coupling, so its gap with that may be too wide.", "Without spin–orbit coupling, a wide gap in r²SCAN of an oxide of Bi is typically within about 10% of the measured edge of absorption."]}, "run_times": {"this_property": ["r²SCAN DFPT Γ-point phonons, permittivity and Born charges with their ground state (38 atoms, 30 k-points, further k-points of its own for the field's response): 5.8 min on 16 vCPUs (AMD EPYC).", "r²SCAN DFPT Raman tensors and χ⁽²⁾ with their ground state (38 atoms, 36 k-points, 72-point k-mesh for the density and further k-points of its own for the field's response): 6.5 min on 16 vCPUs (AMD EPYC).", "Together these used 3.3 vCPU-hours."]}}